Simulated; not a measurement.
{"property": "capture of carriers at a defect's level", "host": "germanium", "formula": "Ge", "space_group": "Fd-3m", "defect": "As on a site of Ge next to As on a site of Ge", "symbol": "As_Ge–As_Ge", "level": "(+2/+1)", "series": ["Capture at the levels of As_Ge–As_Ge in germanium", "Capture at the (+2/+1) level of As_Ge in germanium, alone and with a neighbouring defect"], "method": "Every value is calculated by DFT, and not measured, in our plane-wave PAW DFT code. Each is under its method's name: the screened hybrid HSE06; DD-r²SCAN, which is r²SCAN with a share of 1/ε∞ = 0.065 of unscreened exact exchange; the middle-range hybrid HISS; or plain r²SCAN, whose gap is too narrow. The cell has 216 sites, on the measured lattice (at 298 K, doi:10.1107/S0021889875010965), with a shifted 2×2×2 k-mesh and smooth cutoffs centred on 360 eV (HSE06 and HISS) and 390 eV (DD-r²SCAN and r²SCAN). The defect's runs and the band edges take large frozen cores for Ge. Each charge's start came from a search of many sites, shapes and spins in r²SCAN and HSE06, on an earlier build. HSE06 relaxed those starts. To find two states that a downhill path joins, one charge's structure is then given the other charge and relaxed. Each method relaxed both states at those spins, and followed each along the line through the minima, with closed shells kept unpolarised. Lower electronic states were searched for at both minima's structures, and not at the other points. The points take a looser SCF tolerance than the default, which moved a test's energy by under 0.2 meV. Where the carrier leaves its orbital on the defect, the difference of the two curves is extended as a straight line. Levels have Kumagai and Oba's correction (Phys. Rev. B 89, 195205), and count from that method's own band edges. Cross-sections follow Alkauskas, Yan and Van de Walle (Phys. Rev. B 90, 075202), on each method's anharmonic curves. All take HSE06's electron–phonon coupling with the bands within 26 meV of the edge, uncorrected for the cell's charge, and a point charge's Sommerfeld factor at HSE06's harmonic mean mass. That analysis is by our own code. There is no spin–orbit coupling, dispersion term, vibrational entropy or narrowing of the gap by vibrations.", "lab_check": {"result": "This kind missed most of the marks that were set before it was compared with measurements. Only its levels passed. The figures are HSE06's, mostly for Si, Ge and GaN, and no gate oxide or silicon nitride was checked.", "levels": "Passed in HSE06 and DD-r²SCAN, and missed in the other two. 55 of 57 were found, and missed by 0.13 eV on average (10% of the gap), and by up to 0.67. DD-r²SCAN's missed by 0.13, HISS's by 0.18 and r²SCAN's by 0.28. Differences within a host missed by 0.14 eV, which is 90% of their mean size, though those over 0.2 eV had the right sign in 93% of pairs. The only three in oxides (Ga₂O₃ and ZnO) were all about 0.4 eV too shallow (34 to 71% of their depth). HSE06's gaps of GaN and AlN are 8% too narrow, and the other hybrids' 5 to 16% too wide. Oxides' gaps may be further off.", "relaxation_energies": "Missed. 20 were too large by 0.17 eV on average (53% of the measured mean), as an offset and not a factor, and the other hybrids' were larger still. In GaN about 0.07 eV of that comes from how the measured ones are defined. Changes within a host were good to 28%, and those over 0.1 eV had the right sign in 96% of pairs. Ten phonon energies were 37% too low, largely as they leave out the ions beyond the cell.", "light": "Missed. All 16 energies were too low, by 0.45 eV on average (17%; DD-r²SCAN's missed by 12% and HISS's by 11%) and by up to 1.3 in ZnO, though changes over 0.2 eV within a host all had the right sign. Ten widths in GaN were within 11% on average, but their order was unreliable.", "cross_sections": "Missed badly. 30 of 44 got a value. The 16 that release under three times their relaxation energy were off by a median factor of 10, and by up to 10⁵. The other 14 were off by a median factor of about 6,000, and by up to 10¹⁰ or more, nearly all too low, as were all 7 at attractive centres.", "barriers": "Missed. The cross-sections' own had a value for only 11, which missed by 0.02 eV on average, or as much as their size. Of the 16 classical barriers on the curves, 8 were under 0.1 eV, and the rest were 0.12 to 2.3 eV. So a high barrier or a small cross-section here doesn't show that the real capture is slow."}, "known_error": "A random sample, of 69 levels of 25 defects, was repeated in HSE06 in a cell about twice as large, at one k-point. In gaps over 2 eV the levels moved by 0.3% of the gap on average, the relaxation energies by 1.5% of their mean and the barriers by 5% of theirs. In narrower gaps those were 1.3%, 7% and 27%, the last mostly in a few cases. Cross-sections typically moved under twofold, but at worst by over 10⁵ (in Ge). By the later, fuller set of those repeats, about one in nine distances between the minima, and one in seven Huang–Rhys factors, moved by 10% or more. Searching 26 crossings in all coordinates changed their barriers by about 20% of their mean, and lowered 5 by over 0.1 eV. In a small cell, VASP's HSE06 repeated 172 sums of the two relaxation energies to 0.3% of their mean in the wider gaps, and to 0.5% in the narrower. In one more it ended in another electronic state, and was 55% higher. A barrier that rests on an extended curve is rough. Searching 61 defects again, with three times the random moves, found a lower state at 7 of their 183 stable charges (4%).", "definitions": "Q is the mass-weighted distance along the straight line from the higher charge's minimum (x = 0) to the lower's (x = 1). A charge's relaxation energy is its energy at the other's structure above its own minimum. Its phonon energy is from the cell's curvature along Q about that minimum, and its Huang–Rhys factor counts the phonons in its relaxation. A barrier on the curves is the least classical energy at which the two states meet, with the carrier at its band's edge. Tunnelling or a crossing off the line can make a real activation energy far lower, and a repulsive centre's field adds to it. Marcus's is (released − λ)²/4λ, for the mean relaxation energy λ, where the two are within twofold. A capture is inverted if it releases more than the final charge's relaxation energy. Light's energies are vertical ones, between the level and that band's edge. They're given where they lie in the gap and both charges keep the carrier on the defect, and don't show that it glows. A width is at half height, for a Gaussian. It takes one vibration along the line for all those in the cell, and so is narrower than they would give wherever soft and stiff ones both take part. A cross-section is for direct capture by many phonons alone, into one final structure, and is the coefficient over √(3kT/m), with the density-of-states mass. It leaves out capture through excited or hydrogen-like states, other vibrations, Auger capture and light, so a real one can be far larger. The carrier is taken to be in its band, though many oxides trap holes by themselves. A host's atom between the sites, with an empty site beside it, has sometimes just swung aside by about 1 Å, with its bonds whole. A small v is a vacancy.", "band_gap_eV": {"HSE06": 0.79, "DD-r²SCAN": 0.7, "HISS": 1.06, "r²SCAN": 0.45}, "level_above_valence_band_eV": {"HSE06": 0.29, "DD-r²SCAN": 0.19, "HISS": 0.45, "r²SCAN": 0.06}, "distance_between_the_minima_u½Å": {"HSE06": 2.87, "DD-r²SCAN": 2.9, "HISS": 3.06, "r²SCAN": 2.68}, "longest_move_of_an_atom_Å": {"HSE06": 0.11, "DD-r²SCAN": 0.11, "HISS": 0.13, "r²SCAN": 0.1}, "states": [{"charge": 2, "net_spin_μB": 0, "structure_in_HSE06": "One As lies on a 4-fold site of Ge, with 1 As at 2.49 Å and 3 Ge at 2.51 Å. One As lies on a 4-fold site of Ge, with 1 As at 2.49 Å and 3 Ge at 2.51 Å. Those two atoms are 2.49 Å apart.", "relaxation_energy_eV": {"HSE06": 0.22, "DD-r²SCAN": 0.22, "HISS": 0.3, "r²SCAN": 0.17}, "phonon_energy_meV": {"HSE06": 16, "DD-r²SCAN": 16, "HISS": 18, "r²SCAN": 15}, "Huang_Rhys_factor": {"HSE06": 14.0, "DD-r²SCAN": 14.0, "HISS": 16.0, "r²SCAN": 11.0}}, {"charge": 1, "net_spin_μB": 1, "structure_in_HSE06": "One As lies on a 4-fold site of Ge, with 3 Ge at 2.46 Å and 1 As at 2.71 Å. One As lies on a 4-fold site of Ge, with 3 Ge at 2.46 Å and 1 As at 2.71 Å. Those two atoms are 2.71 Å apart.", "relaxation_is_a_rough_one_from_an_extended_curve_in": "HSE06, DD-r²SCAN and r²SCAN", "relaxation_energy_eV": {"HSE06": 0.16, "DD-r²SCAN": 0.16, "HISS": 0.21, "r²SCAN": 0.13}, "phonon_energy_meV": {"HSE06": 13, "DD-r²SCAN": 13, "HISS": 14, "r²SCAN": 12}, "Huang_Rhys_factor": {"HSE06": 12.0, "DD-r²SCAN": 12.0, "HISS": 15.0, "r²SCAN": 10.0}}], "electron_capture": {"reaction": "As_Ge–As_Ge(+2) + e⁻ → As_Ge–As_Ge(+1)", "centre": "attractive", "energy_released_eV": {"HSE06": 0.5, "DD-r²SCAN": 0.52, "HISS": 0.62, "r²SCAN": 0.38}, "barrier_rests_on_an_extended_curve_in": "HSE06, DD-r²SCAN, HISS and r²SCAN", "barrier_on_the_curves_eV": {"HSE06": 0.3, "DD-r²SCAN": 0.36, "HISS": "0.3 to 0.5, by where the extension begins", "r²SCAN": 0.19}, "Marcus's_barrier_eV": {"HSE06": 0.13, "DD-r²SCAN": 0.14, "HISS": 0.13, "r²SCAN": 0.09}, "emitted_light_eV": {"HISS": 0.41}, "its_width_at_0_K_eV": {"HISS": 0.1}, "absorbed_light_that_frees_the_carrier_eV": {"HSE06": 0.72, "HISS": 0.91}, "doubts_on_the_cross_section": "In HSE06 the capture releases over three times its relaxation energy, where one vibration gives far too little, and other routes usually take over. An attractive centre often captures much faster through its hydrogen-like states.", "direct_multiphonon_cross_section_at_300_K_cm²": {"HSE06": 2e-16, "DD-r²SCAN": 5.5e-17, "r²SCAN": 3.7e-15}, "its_range_among_the_hybrids_in_decades": 0.6, "in_HSE06": {"coupling_eV_per_u½Å": 0.031, "coupling_taken_at": "As_Ge–As_Ge(+1)", "Sommerfeld_factor_at_300_K": 7.4, "coefficient_at_300_K_cm³_per_s": 5e-09, "cross_section_cm²": {"150 K": 6.7e-18, "450 K": 1.2e-15}, "its_activation_energy_near_300_K_eV": 0.13}}, "hole_capture": {"reaction": "As_Ge–As_Ge(+1) + h⁺ → As_Ge–As_Ge(+2)", "centre": "repulsive", "energy_released_eV": {"HSE06": 0.29, "DD-r²SCAN": 0.19, "HISS": 0.45, "r²SCAN": 0.06}, "barrier_on_the_curves_eV": {"HSE06": 0.01, "DD-r²SCAN": 0.0, "HISS": 0.02, "r²SCAN": 0.01}, "Marcus's_barrier_eV": {"HSE06": 0.01, "DD-r²SCAN": 0.0, "HISS": 0.04, "r²SCAN": 0.01}, "emitted_light_eV": {"HSE06": 0.07, "HISS": 0.15}, "absorbed_light_that_frees_the_carrier_eV": {"HISS": 0.66}, "no_cross_section": "No usable electron–phonon coupling was obtained."}, "agreement_between_methods": {"the_level_lies": {"in the gap's lower half": "HSE06, DD-r²SCAN, HISS and r²SCAN"}, "the_lower_barrier_on_the_curves_is": {"the hole's": "HSE06, DD-r²SCAN and r²SCAN"}, "the_electron's_capture_is": {"inverted": "HSE06, DD-r²SCAN, HISS and r²SCAN"}, "the_hole's_capture_is": {"inverted": "HSE06 and HISS", "not inverted": "DD-r²SCAN and r²SCAN"}, "range_of_λ_among_the_hybrids_as_percent_of_its_mean": 31}, "atoms_in_HSE06": {"orbital_that_takes_the_carrier": "By Löwdin's projections at x = 0.5 and one k-point, which can make like atoms differ, it has 23% on As2 (mostly p) and 23% on As1 (mostly p), and 9% on the half of the atoms that is furthest from the defect.", "bonds_and_near_distances_that_change_most_Å_from_+2_to_+1": ["As1–As2 2.495 → 2.711", "Ge3–As2 2.508 → 2.465", "Ge4–As2 2.508 → 2.465", "Ge6–As1 2.508 → 2.465", "Ge2–As2 2.508 → 2.465", "Ge5–As1 2.508 → 2.465"], "columns": "atom | place at x = 0, in Å from the defect's middle | move to x = 1, in Å | moments at x = 0 and 1, in μB", "nearest_atoms": ["As1 | 0.72 -0.72 0.72 | 0.06 -0.06 0.06 | 0.00 0.22", "As2 | -0.72 0.72 -0.72 | -0.06 0.06 -0.06 | 0.00 0.22", "Ge1 | -0.75 -2.15 2.15 | 0.07 -0.03 0.03 | 0.00 0.04", "Ge2 | 0.75 2.15 -2.15 | -0.07 0.03 -0.03 | 0.00 0.04", "Ge3 | -2.15 -0.75 -2.15 | -0.03 0.07 -0.03 | 0.00 0.04", "Ge4 | -2.16 2.15 0.75 | -0.03 0.03 -0.07 | 0.00 0.04", "Ge5 | 2.15 0.75 2.16 | 0.03 -0.07 0.03 | 0.00 0.04", "Ge6 | 2.15 -2.16 -0.75 | 0.03 -0.03 0.07 | 0.00 0.04"]}, "curves_in_HSE06": {"columns": "x | Q in u½Å | the cell's energy in eV above its own minimum, of As_Ge–As_Ge(+2) | of As_Ge–As_Ge(+1). Brackets mark a point that the curve leaves out, as one charge's electrons are changing their state there or before it, and a dash one that wasn't obtained.", "points": ["-2.45 | -7.03 | 2.667 | (2.905)", "-1.94 | -5.56 | 1.455 | (1.698)", "-1.38 | -3.97 | 0.651 | (0.892)", "-0.76 | -2.19 | 0.172 | (0.398)", "0.00 | 0.00 | 0.000 | (0.146)", "0.25 | 0.72 | 0.015 | 0.087", "0.50 | 1.44 | 0.059 | 0.040", "0.75 | 2.15 | 0.128 | 0.010", "1.00 | 2.87 | 0.220 | 0.000", "1.94 | 5.56 | 0.724 | 0.147", "2.89 | 8.30 | 1.383 | 0.599", "3.89 | 11.18 | 2.157 | 1.392", "4.98 | 14.29 | (3.191) | 2.509"]}, "host_crystal": {"primitive_cell_Å": ["0.0000 2.8289 -2.8289", "-2.8285 -2.8288 0.0000", "0.0000 2.8289 2.8289"], "supercell_matrix": [[3, 6, 3], [3, 0, 3], [3, 0, -3]], "nearest_image_Å": 17, "means_over_directions_in_HSE06": {"optical_permittivity": 15.36, "static_permittivity": 15.4}, "masses_of_one_band_and_valley_in_HSE06": {"electron": {"density_of_states": 0.21, "harmonic_mean": 0.12}, "hole": {"density_of_states": 0.39, "harmonic_mean": 0.077}}}, "notes_on_the_results": {"notes_with_values_in_HSE06_unless_they_name_another_method": ["In the search for starts this pair at +2 and +1 lay above its separated parts at every Fermi level, so there it isn't bound, and would last only while they can't move."]}, "run_times": ["HSE06 relaxation and search for lower electronic states in our DFT code, 3 runs (216 atoms): 37 to 47 s each on one H100.", "HSE06 in our DFT code: both charges' relaxations, the points of both curves, and the searches for lower electronic states (216 atoms): 457 s on one H100.", "HSE06 relaxation of the perfect supercell, and band edges in the primitive cell, in our DFT code (216 atoms): 15 s on one H100.", "HSE06 electron–phonon couplings with the band edges in our DFT code (216 atoms): 191 s on one H100.", "DD-r²SCAN in our DFT code: both charges' relaxations, the points of both curves, and the searches for lower electronic states (216 atoms): 690 s on one H100.", "DD-r²SCAN relaxation of the perfect supercell, and band edges in the primitive cell, in our DFT code (216 atoms): 21 s on one H200.", "HISS in our DFT code: both charges' relaxations, the points of both curves, and the searches for lower electronic states (216 atoms): 396 s on one H100.", "HISS relaxation of the perfect supercell, and band edges in the primitive cell, in our DFT code (216 atoms): 36 s on one H200.", "r²SCAN in our DFT code: both charges' relaxations, the points of both curves, and the searches for lower electronic states (216 atoms): 4,481 s on 32 vCPUs (Intel Xeon 6975P-C).", "r²SCAN relaxation of the perfect supercell, and band edges in the primitive cell, in our DFT code (216 atoms): 46 s on 32 vCPUs (AMD EPYC)."]}